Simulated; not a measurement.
{"material": "amorphous Zr₆₆.₇Fe₁₆.₆Ni₁₆.₆", "nominal_atomic_percent": {"Fe": 16.6, "Ni": 16.6, "Zr": 66.7}, "how_its_cells_were_made": "The learned potential PET-OMat-S 1.0 cooled 6 melts of about 101 atoms (starting temperature 1800 to 1900 K) at 14 to 15 K/ps, with its pressure corrected to DFT's, to 45% of their starting temperature, and then to 300 K in a few ps. VASP, in r²SCAN at one k-point, with collinear spin from a ferromagnetic start, then relaxed each glass's atoms and volume at 0 K. So fast a quench leaves more disorder than a real glass has, and the composition may really crystallise or unmix.", "cell": "Number 3 of 6. One cell's values scatter about the glass's.", "atoms_in_the_cell": {"Fe": 17, "Ni": 17, "Zr": 68}, "structure": {"method": "A learned potential's quench, relaxed in r²SCAN by VASP.", "cubic_cell_side_angstrom": 12.439, "positions_angstrom": {"Fe": [[0.34, 3.46, 6.33], [4.28, 11.86, 12.04], [0.63, 10.6, 1.94], [4.01, 10.51, 4.28], [1.42, 8.93, 10.13], [1.82, 11.48, 9.39], [1.59, 6.8, 4.06], [11.82, 2.52, 4.44], [7.3, 5.84, 12.04], [0.4, 3.55, 1.96], [5.25, 8.48, 3.8], [11.15, 0.79, 10.47], [5.02, 0.42, 6.08], [4.51, 5.18, 6.95], [10.18, 8.1, 3.55], [0.76, 4.2, 8.56], [5.67, 7.88, 11.35]], "Ni": [[0.94, 7.14, 12.34], [10.08, 0.55, 2.43], [4.88, 9.2, 7.81], [3.52, 0.91, 8.33], [8.4, 7.1, 7.81], [11.85, 10.64, 6.03], [6.82, 6.35, 3.77], [8.49, 4.6, 3.63], [6.49, 10.59, 11.19], [8.43, 11.53, 4.09], [9.24, 4.23, 12.37], [8.54, 11.2, 8.0], [12.15, 10.7, 10.53], [9.89, 9.23, 1.25], [6.87, 0.55, 11.04], [4.39, 4.02, 2.27], [2.82, 0.38, 4.53]], "Zr": [[7.99, 11.38, 1.16], [3.25, 11.21, 6.95], [6.95, 4.0, 1.7], [5.73, 1.23, 0.89], [6.47, 4.05, 5.29], [5.99, 11.62, 3.35], [7.8, 1.61, 3.26], [3.45, 4.31, 9.17], [5.82, 2.6, 8.12], [10.49, 8.6, 8.5], [4.09, 5.64, 4.27], [11.87, 7.98, 5.45], [9.29, 6.31, 10.25], [10.73, 3.61, 10.18], [9.27, 9.85, 6.05], [0.88, 0.66, 6.07], [9.12, 11.09, 10.6], [4.19, 1.54, 10.65], [6.15, 7.17, 6.34], [6.1, 6.1, 9.48], [10.74, 10.52, 3.38], [9.55, 3.41, 5.49], [8.27, 4.39, 8.06], [5.23, 9.69, 0.81], [12.34, 8.03, 2.21], [11.56, 5.37, 0.27], [9.06, 6.64, 5.27], [7.72, 8.92, 3.26], [7.16, 3.42, 10.8], [9.13, 6.45, 1.88], [5.99, 11.98, 8.72], [2.99, 8.36, 2.48], [1.14, 1.78, 9.21], [2.77, 2.32, 1.14], [1.68, 5.69, 6.49], [0.4, 6.56, 9.66], [1.78, 9.71, 0.01], [5.68, 6.74, 1.54], [10.37, 0.45, 5.18], [11.03, 5.49, 7.42], [1.62, 4.14, 11.38], [3.1, 11.8, 2.08], [1.11, 9.2, 7.71], [6.18, 10.31, 6.02], [11.22, 8.53, 11.57], [7.2, 9.05, 9.01], [8.99, 1.48, 12.38], [7.96, 8.49, 12.16], [11.16, 11.5, 0.41], [2.11, 5.45, 1.73], [8.69, 1.3, 9.17], [1.33, 10.31, 4.35], [4.02, 9.98, 10.15], [3.3, 8.27, 5.65], [12.01, 2.19, 0.09], [0.37, 0.67, 2.72], [11.07, 2.15, 7.62], [4.71, 1.98, 3.79], [10.22, 3.23, 2.3], [11.39, 11.68, 8.33], [3.3, 7.1, 11.56], [4.67, 4.45, 12.06], [1.55, 0.08, 11.85], [11.78, 5.31, 3.94], [7.55, 0.86, 6.25], [3.45, 7.27, 8.51], [3.18, 2.76, 6.6], [1.86, 3.28, 4.04]]}}, "density": {"method": "The volume that VASP's r²SCAN gave after the learned potential's quench.", "known_error": "Against 31 measured amorphous metals it was 3% high on average, and its root-mean-square error in a change was 9%.", "g_per_cm3": 7.03}}